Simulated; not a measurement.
{"material": "amorphous Si₅₂B₃₇Mg₁₁ oxynitride with 17% N", "family": "silicate glasses and oxynitrides", "design": {"base": "Si", "second": "Mg", "second_percent": 11, "third": "B", "third_percent": 37, "fourth": null, "fourth_percent": 0, "nitrogen": 17}, "nominal_atomic_percent": {"B": 14.39, "Mg": 4.28, "N": 10.39, "O": 50.72, "Si": 20.22}, "method": "One cell of this glass, which learned potentials quenched from the melt and DFT then relaxed. One cell's values scatter about the glass's. Springs kept the hot anions from pairing. So fast a quench leaves more disorder than a real glass has, and the composition may really crystallise or unmix. VASP then calculated the cells in r²SCAN+rVV10 at one k-point, without spin. A cell counts as relaxed if no force is over 0.15 eV/Å. A learned potential proposes how the ions follow a strain or a field, and directions in which it slides are pinned. That can leave one cell's modulus a fifth too high. The moduli are Voigt's averages, an upper bound. Neighbours are counted within 1.32 times the cation's usual distance to its three nearest anions, and their means are over the cations. The mean bond length averages each kind of bond's median. The formation energy is from the elements' crystals and molecules, whose runs had their own cutoff and k-meshes, with no correction. The electrons' responses are plain r²SCAN's. The spectrum is of independent electrons on a finer mesh, with the empty bands raised by HSE06's shift. Tauc's line is fitted where α is 30,000 to 200,000 per cm, and no gap is given where it ends well below the cells' lowest transitions. The index is at 633 nm, from ε∞ in a finite field, with that spectrum's dispersion.", "check_against_measurements": {"summary": "Against measurements on dense films and bulk glasses of oxides and oxynitrides, this method's mean error, and its root-mean-square error in a change, were: density 1% low and 5% (45 cases); Young's modulus 18% low and 21% (29 cases); index 1% high and 3% (34 cases); dielectric constant κ 3% low and 37% (76 cases); Tauc gap 13% low and 23% (31 cases, and 1 with no value). Over amorphous materials of all sorts, they were 1% high and 2% for 50 bond lengths, and 1% high and 13% for 53 coordination numbers. No formation energy or thermal conductivity was compared.", "properties": {"density": {"bar": "met", "least_change_taken_as_resolved": "12%"}, "Young's modulus": {"bar": "missed, with an error in a change of 21% (23% among films), against a bar of 11% and 64% for predicting no change", "least_change_taken_as_resolved": "26%"}, "refractive index": {"bar": "missed, with an error in a change of 4.1% among films, against a bar of 3.5% and 19% for predicting no change", "least_change_taken_as_resolved": "7%"}, "dielectric constant κ": {"bar": "missed, with an error in a change of 37% (45% among films), against a bar of 15% and 90% for predicting no change", "least_change_taken_as_resolved": "57%"}, "Tauc gap": {"bar": "missed, with an error in a change of 23%, against a bar of 9% and 39% for predicting no change", "least_change_taken_as_resolved": "26%"}, "mean bond length": {"bar": "missed, with an error in a change of 2.7% among films, against a bar of 2% and 22% for predicting no change", "least_change_taken_as_resolved": "4%"}, "mean coordination number": {"bar": "missed, with an error in a change of 13% (15% among films), against a bar of 10% and 69% for predicting no change", "least_change_taken_as_resolved": "17%"}}}, "caution": "Some of these results are doubtful; see the notes after them.", "atoms_in_the_cell": {"B": 14, "Mg": 4, "N": 10, "O": 50, "Si": 20}, "density_g_per_cm3": 2.351, "youngs_modulus_gpa": 71.042, "mean_coordination": 3.658, "mean_bond_length_angstrom": 1.618, "formation_energy_ev_per_atom": -2.413, "static_dielectric_constant": 4.969, "refractive_index": 1.583, "tauc_gap_ev": 5.701, "bulk_modulus_gpa": 44.167, "shear_modulus_gpa": 28.834, "electronic_dielectric_constant": 2.467, "hse06_gap_between_levels_at_gamma_ev": 5.057, "failures": [], "structure_from_the_learned_potential": {"cubic_cell_side_angstrom": 10.753, "positions_angstrom": {"B": [[6.542, 6.178, 1.643], [3.615, 0.939, 2.841], [2.761, 8.325, 5.995], [7.734, 7.183, 5.855], [1.455, 0.281, 1.244], [8.003, 6.522, 10.591], [10.402, 2.859, 9.302], [6.42, 0.502, 6.529], [1.814, 1.795, 6.138], [5.322, 0.406, 0.998], [3.58, 7.713, 3.767], [9.064, 3.382, 4.238], [1.082, 8.313, 3.958], [9.9, 4.638, 2.451]], "Mg": [[3.415, 9.271, 0.994], [9.362, 0.971, 2.468], [5.361, 9.736, 2.983], [7.913, 9.038, 7.7]], "N": [[3.35, 8.952, 9.682], [9.397, 9.686, 8.958], [0.406, 1.171, 1.523], [8.662, 8.221, 5.939], [4.406, 6.961, 4.695], [1.118, 2.882, 6.239], [6.46, 7.357, 6.658], [3.952, 9.123, 6.171], [3.047, 6.272, 8.958], [0.722, 7.853, 9.271]], "O": [[5.756, 1.144, 10.697], [8.592, 7.275, 9.581], [5.162, 0.913, 6.05], [1.988, 7.74, 6.89], [6.55, 10.274, 7.379], [10.223, 1.594, 8.881], [7.349, 7.053, 0.918], [1.198, 10.423, 8.441], [7.505, 2.786, 9.638], [1.405, 9.931, 0.314], [3.112, 2.175, 3.329], [9.726, 3.52, 1.646], [3.815, 8.19, 2.587], [7.393, 5.153, 8.095], [6.374, 3.412, 1.102], [5.484, 4.574, 4.846], [9.08, 8.102, 3.171], [2.811, 3.725, 8.119], [7.729, 3.568, 4.3], [1.393, 3.738, 2.015], [0.933, 5.458, 7.519], [3.798, 10.703, 3.961], [9.54, 2.102, 4.495], [8.051, 5.171, 10.527], [8.017, 1.319, 1.234], [7.499, 1.225, 5.978], [5.602, 7.135, 9.097], [4.939, 1.021, 2.212], [5.338, 5.792, 1.103], [0.533, 3.15, 10.312], [7.834, 5.996, 5.184], [10.02, 5.89, 1.913], [2.871, 4.971, 5.841], [3.323, 4.873, 3.371], [2.363, 8.134, 4.532], [5.291, 9.807, 1.027], [2.716, 0.226, 1.842], [3.747, 3.585, 1.167], [9.872, 4.411, 3.808], [6.942, 5.717, 2.846], [0.226, 8.951, 4.747], [0.873, 7.81, 2.724], [9.651, 3.887, 8.761], [9.969, 8.278, 0.699], [2.497, 0.701, 6.077], [8.98, 10.482, 4.264], [4.872, 4.291, 9.788], [6.151, 9.044, 4.543], [4.918, 5.209, 7.435], [9.966, 0.354, 6.644]], "Si": [[9.329, 8.871, 4.588], [3.926, 0.017, 5.583], [7.02, 2.117, 0.317], [0.382, 2.802, 1.141], [6.161, 6.156, 7.815], [1.546, 6.797, 8.202], [10.121, 7.493, 2.089], [5.339, 8.164, 5.58], [6.947, 4.986, 4.288], [4.031, 5.289, 4.765], [2.902, 3.558, 2.532], [9.856, 8.322, 9.805], [5.094, 4.243, 0.641], [3.89, 4.78, 8.627], [1.848, 4.232, 6.872], [8.97, 0.882, 5.479], [8.141, 4.209, 9.217], [4.062, 7.563, 9.285], [10.352, 0.116, 8.258], [1.689, 9.33, 9.545]]}}, "structure_relaxed_by_dft": {"cubic_cell_side_angstrom": 10.733, "positions_angstrom": {"B": [[6.515, 6.17, 1.638], [3.615, 0.945, 2.851], [2.756, 8.315, 5.993], [7.723, 7.17, 5.851], [1.457, 0.288, 1.244], [7.992, 6.505, 10.568], [10.396, 2.85, 9.278], [6.408, 0.52, 6.529], [1.786, 1.801, 6.114], [5.313, 0.403, 0.993], [3.586, 7.688, 3.767], [9.06, 3.385, 4.22], [1.087, 8.307, 3.951], [9.882, 4.642, 2.44]], "Mg": [[3.391, 9.243, 0.999], [9.348, 0.951, 2.47], [5.355, 9.719, 2.983], [7.891, 9.01, 7.701]], "N": [[3.35, 8.927, 9.666], [9.384, 9.669, 8.935], [0.402, 1.169, 1.517], [8.655, 8.201, 5.938], [4.406, 6.947, 4.706], [1.076, 2.88, 6.218], [6.452, 7.353, 6.665], [3.944, 9.115, 6.167], [3.039, 6.251, 8.933], [0.723, 7.834, 9.263]], "O": [[5.74, 1.144, 10.666], [8.58, 7.26, 9.56], [5.144, 0.932, 6.061], [1.989, 7.724, 6.888], [6.551, 10.267, 7.372], [10.224, 1.583, 8.871], [7.328, 7.034, 0.908], [1.21, 10.399, 8.412], [7.513, 2.767, 9.621], [1.415, 9.918, 0.312], [3.11, 2.187, 3.337], [9.695, 3.512, 1.649], [3.82, 8.172, 2.588], [7.383, 5.132, 8.076], [6.37, 3.41, 1.093], [5.464, 4.539, 4.833], [9.063, 8.09, 3.169], [2.792, 3.7, 8.09], [7.722, 3.562, 4.264], [1.383, 3.742, 2.012], [0.911, 5.441, 7.503], [3.8, 10.688, 3.967], [9.532, 2.101, 4.478], [8.056, 5.151, 10.503], [7.991, 1.293, 1.242], [7.488, 1.241, 5.964], [5.593, 7.091, 9.093], [4.941, 1.021, 2.215], [5.311, 5.78, 1.093], [0.534, 3.16, 10.295], [7.802, 5.975, 5.188], [10.0, 5.889, 1.892], [2.85, 4.956, 5.826], [3.309, 4.889, 3.36], [2.36, 8.113, 4.53], [5.273, 9.782, 1.024], [2.715, 0.231, 1.851], [3.741, 3.565, 1.168], [9.867, 4.42, 3.799], [6.914, 5.713, 2.842], [0.232, 8.961, 4.732], [0.878, 7.8, 2.715], [9.643, 3.872, 8.718], [9.949, 8.281, 0.7], [2.475, 0.709, 6.056], [8.956, 10.465, 4.255], [4.858, 4.266, 9.756], [6.155, 9.032, 4.54], [4.907, 5.188, 7.405], [9.965, 0.362, 6.623]], "Si": [[9.313, 8.857, 4.588], [3.912, 0.029, 5.592], [7.01, 2.107, 0.314], [0.373, 2.801, 1.141], [6.15, 6.134, 7.798], [1.532, 6.776, 8.186], [10.103, 7.489, 2.082], [5.338, 8.161, 5.586], [6.924, 4.972, 4.277], [4.022, 5.28, 4.765], [2.891, 3.566, 2.532], [9.839, 8.312, 9.785], [5.08, 4.229, 0.628], [3.874, 4.756, 8.594], [1.821, 4.217, 6.85], [8.96, 0.888, 5.467], [8.138, 4.193, 9.19], [4.059, 7.534, 9.277], [10.343, 0.111, 8.237], [1.694, 9.308, 9.525]]}}, "notes_on_the_results": {"known_limit": "Over the 6 cells of amorphous Si₅₂B₃₇Mg₁₁ oxynitride with 17% N, 5 of the 86 B atoms have only two neighbours. The learned potential's fast quench often leaves such atoms, so boron's coordination here, and the properties that depend on it, needn't be a real glass's."}, "run_times": ["melt and quench on the learned potential PET-MAD-S 1.6 (with VASP's single points, to correct its pressure), 6 runs (98 to 103 atoms): 6,618 to 7,263 s each on 4 vCPUs (AMD EPYC).", "r²SCAN+rVV10 relaxation in VASP, 6 runs (98 to 103 atoms): 182 to 350 s each on 16 vCPUs (AMD EPYC, Intel Xeon).", "r²SCAN response to a field in VASP, 4 runs (98 to 102 atoms): 997 to 1,699 s each on 16 vCPUs (AMD EPYC).", "r²SCAN+rVV10 force constants in VASP, 4 runs (98 to 102 atoms): 416 to 735 s each on 16 vCPUs (AMD EPYC, Intel Xeon).", "r²SCAN+rVV10 elastic constants in VASP, 6 runs (98 to 103 atoms): 388 to 953 s each on 16 vCPUs (AMD EPYC).", "HSE06 levels in VASP, 4 runs (98 to 102 atoms): 158 to 179 s each on 16 vCPUs (AMD EPYC, Intel Xeon).", "r²SCAN optical spectrum in VASP, 4 runs (98 to 102 atoms): 373 to 710 s each on 16 vCPUs (AMD EPYC, Intel Xeon).", "r²SCAN response to a field in VASP (again, by damped steps, as the Born charges had missed their sum rule) (102 atoms): 2,164 s on 16 vCPUs (AMD EPYC)."]}